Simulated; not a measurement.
{"material": "amorphous La₂O₃", "defect": "interstitial Ca", "method": "These results are calculated by density functional theory, in the hybrid HSE06 unless a key names another functional. The film is modelled by 6 periodic cells, with no surface, which were chosen from 9 for a low energy and a wide gap. First the learned potential PET-MAD-S 1.6 quenched them from the melt at about 400 K/ps, with springs to keep hot anions from pairing. r²SCAN then aged each by keeping whichever of over 100 local disturbances lowered it, and r²SCAN+rVV10 relaxed it to zero stress. Plain r²SCAN then relaxed its atoms once more. Each site is a random hollow of a cell. The film only relaxes about the defect, and isn't melted or annealed with it, so an impurity that was there during growth may be bonded otherwise. The search can move the defect by a bond or more, and to another place at each charge. Our plane-wave PAW DFT code relaxed each charge at fixed volume and spin, first in r²SCAN (500 eV) from distorted starts and from the neighbouring charges' structures, and then in HSE06 (450 eV) from the best of those, at Γ. Spin–orbit coupling and zero-point motion are left out. Charged cells have Kumagai and Oba's correction, and vertical levels that of Gake et al., both in our own code, with the film's dielectric constants from perturbation theory in r²SCAN, at Γ in one to three of its cells.", "known_error": "In our tests, mostly on vacancies, H and main-group guests in oxides and nitrides, a site's thermodynamic level in HSE06 moved by 0.05 eV in VASP at the same structures (root mean square), by 0.2 in a cell four times as large, and by 0.2 with 60% more starts, which moved a mean of six sites by 0.1. Most hardly moved, and a few by 1 eV or more. Those starts moved HSE06's vertical levels by 0.4 eV, and formation energies in both HSE06 and r²SCAN by 0.2, apart from two sites in Si₃N₄. Where we compared them, HSE06's gaps of such cells lay from about 1.5 eV under measured ones (SiO₂ and AlN) to about 1 over (Nb₂O₅), so whether a level near an edge is in a real film's gap isn't settled.", "check_against_measurements": "In HSE06, eleven vertical levels in amorphous oxides were 0.9 eV from measured absorption, photoemission and detrapping energies (root mean square), which misses our bar of 0.6, though an absorption also has the attraction that these leave out. The error in a change was 1.2 eV, against 2.1 for predicting none. HSE06's thermodynamic levels in two silicate glasses failed against redox potentials in melts: under 80% of pairs were in order, and changes were worse than predicting none. A melt compensates each charge and these cells don't, and the errors follow the defect's charge, by about 1 eV for each unit.", "definitions": "A level is the Fermi level at which two relaxed charges are equal in energy, whatever barrier lies between them. A vertical level keeps the atoms of its first charge, and has no attraction between electron and hole. Each method's edges are its own highest filled and lowest empty levels of the same cell with nothing added. They can be tail states, and they and the film's own traps can lie on the miscoordinated atoms that a fast quench leaves. U is the level at which a charge gains an electron less that at which it loses one. It is given only at sites where every carrier is on or beside the defect, and the spin on the Ca changes in both steps with no bond between anions made or broken, so its mean needn't be the difference of the mean levels. A carrier counts as spread if under about half of it lies in a sphere of 15 atoms' volume. So small a cell can't hold a shallow, hydrogen-like state. A state with no unpaired electron is spin-restricted. Each method has its own state of each charge, which is the lowest that it found, except that one with a spread carrier has to be 0.7 eV lower to count, and one with a carrier trapped elsewhere 0.5 eV. Charges that weren't tried can be lower, as the film itself can trap further carriers. A bond is any contact within 0.45 Å of the covalent radii's sum that no third atom bridges at over 80°. Formation energies have the Fermi level at the method's own valence edge, and exchange atoms with fcc Ca. They leave out what the glass itself gained, where undoing the defect shows a gain. If the Ca held all the change, its formal valence would be the charge. An atom's spin or share is that in its Voronoi cell.", "charges_tried": ["+2", "+1", "0"], "site": "4 of 6", "caution": "Some of these results are doubtful; see the notes after them.", "place_angstrom": [8.13, 3.67, 11.07], "the_host_cells_atoms_by_number_of_bonds_in_r2scan": {"La": {"5": 1, "6": 29, "7": 12}, "O": {"3": 2, "4": 48, "5": 13}}, "structure_before_relaxing_made_from_the_r2scan_host": {"lattice_angstrom": [[11.757, 0.444, 0.135], [0.454, 12.668, -0.64], [0.139, -0.635, 12.331]], "positions_angstrom": {"La1": [8.71, 5.43, 1.19], "La2": [9.55, 11.95, 7.87], "La3": [7.86, 2.36, 2.75], "La4": [1.95, 3.36, 6.98], "La5": [11.93, 8.4, 2.04], "La6": [4.25, 1.99, 0.21], "La7": [7.84, 1.66, 11.31], "La8": [10.74, 0.7, 5.07], "La9": [5.92, 7.7, 11.26], "La10": [7.96, 8.59, 8.49], "La11": [1.58, 0.22, 9.69], "La12": [5.89, 8.88, 5.01], "La13": [4.77, 3.44, 4.09], "La14": [8.48, 4.96, 9.33], "La15": [11.64, 6.86, 7.69], "La16": [9.58, 9.23, 5.08], "La17": [0.75, 4.05, 10.49], "La18": [1.77, 1.39, 3.23], "La19": [6.97, 2.6, 7.31], "La20": [8.02, 5.66, 5.15], "La21": [7.64, 12.29, 4.85], "La22": [10.27, 7.35, 11.23], "La23": [2.16, 4.77, 1.53], "La24": [5.25, -0.96, 9.1], "La25": [11.74, 10.65, 10.45], "La26": [5.3, 6.48, 2.18], "La27": [1.14, 10.42, 6.13], "La28": [3.4, 10.69, 11.77], "La29": [4.45, 4.34, 10.56], "La30": [5.99, 12.09, 1.92], "La31": [3.02, 10.23, 2.89], "La32": [3.41, 8.79, 8.27], "La33": [8.03, 10.83, 11.3], "La34": [2.44, 7.03, 4.78], "La35": [10.4, 11.67, 1.53], "La36": [8.1, 8.89, 1.88], "La37": [10.56, 2.59, 7.92], "La38": [-0.41, 4.47, 4.18], "La39": [3.42, 0.09, 6.18], "La40": [2.16, 7.85, -0.99], "La41": [11.33, 1.46, 12.9], "La42": [5.42, 6.02, 7.64], "O43": [1.22, 5.28, 5.9], "O44": [2.26, 9.37, 10.19], "O45": [12.27, 3.6, 2.28], "O46": [11.42, 0.79, 2.72], "O47": [8.13, 8.54, 11.21], "O48": [9.83, 7.42, 1.35], "O49": [8.14, 11.16, 1.25], "O50": [3.04, 2.19, 5.17], "O51": [7.15, 7.37, 3.6], "O52": [9.23, 4.46, 3.45], "O53": [9.61, 6.99, 8.87], "O54": [2.68, 3.68, -0.59], "O55": [0.21, 11.49, 8.22], "O56": [11.57, 2.82, 5.55], "O57": [4.14, 5.89, 12.44], "O58": [7.67, 10.12, 3.98], "O59": [8.8, 4.18, 7.06], "O60": [11.78, 2.26, 10.63], "O61": [3.45, 11.12, 7.32], "O62": [9.78, 4.99, 11.3], "O63": [6.14, 4.03, 8.84], "O64": [3.19, -0.22, 2.12], "O65": [0.87, 6.11, 3.08], "O66": [4.05, 6.95, 9.64], "O67": [11.14, 9.86, 0.01], "O68": [1.39, 9.01, 4.0], "O69": [4.2, 7.62, 6.37], "O70": [7.09, 7.39, 6.56], "O71": [13.69, 14.31, 7.12], "O72": [5.5, 10.52, 0.1], "O73": [5.76, 9.51, 9.17], "O74": [6.49, 4.34, 2.66], "O75": [6.12, 1.35, 4.09], "O76": [7.22, -0.28, 10.12], "O77": [0.99, 5.61, 12.44], "O78": [6.4, 1.03, 0.96], "O79": [5.87, 2.76, 11.55], "O80": [8.88, 1.02, 6.71], "O81": [3.78, -0.25, 10.81], "O82": [12.29, 7.08, 9.96], "O83": [5.61, 0.5, 7.2], "O84": [6.84, 6.63, 9.42], "O85": [1.34, 8.31, 6.98], "O86": [6.98, 7.05, 0.62], "O87": [3.42, 2.74, 2.22], "O88": [8.81, 0.43, 3.86], "O89": [9.71, -0.54, 12.38], "O90": [10.12, 6.95, 5.48], "O91": [10.69, 11.2, 5.74], "O92": [6.01, 4.39, 5.95], "O93": [0.95, -0.69, 11.87], "O94": [3.63, 5.39, 3.43], "O95": [8.66, 2.35, 9.26], "O96": [4.29, 8.31, 3.43], "O97": [7.96, 10.53, 6.83], "O98": [9.0, 3.03, 0.78], "O99": [5.02, 11.23, 4.12], "O100": [2.27, 9.46, 0.83], "O101": [10.22, 9.7, 2.94], "O102": [9.67, 10.15, 9.38], "O103": [11.62, 4.51, 8.41], "O104": [2.73, 4.11, 9.02], "O105": [1.92, 11.98, 4.32], "Ca106": [8.13, 3.67, 11.07]}}, "gap_in_hse06_ev": 4.81, "gap_in_r2scan_ev": 3.78, "levels": [{"charges": "+2/+1", "above_valence_edge_in_hse06_ev": 3.53, "below_conduction_edge_in_hse06_ev": 1.29, "above_valence_edge_in_r2scan_ev": 2.8, "notes_on_hse06": ["Here a carrier lies mainly on the film's atoms beyond the defect's first neighbours at charge +1, in a trap that the film has anyway or that the defect made."]}, {"charges": "+1/0", "above_valence_edge_in_hse06_ev": 4.16, "below_conduction_edge_in_hse06_ev": 0.65, "above_valence_edge_in_r2scan_ev": 3.36, "notes_on_hse06": ["Here a carrier lies mainly on the film's atoms beyond the defect's first neighbours at charge +1 and 0, in a trap that the film has anyway or that the defect made."]}], "states_in_hse06": [{"charge": "+2", "unpaired_electrons": 0, "lowest_of_the_charges_tried_at_fermi_levels": "below 3.53 eV", "correction_included_in_hse06_ev": 0.54, "bonds_of_the_added_Ca": "O at 2.22, O at 2.29, O at 2.42, O at 2.43, O at 2.43, O at 2.81 Å", "unpaired_electrons_tried_in_either_method": [0], "starts": {"HSE06": 2, "r²SCAN": 8}, "largest_force_ev_per_angstrom": 0.025, "relaxed_positions_of_atoms_that_moved_over_0.15_angstrom": {"La2": [9.82, 11.85, 7.98], "La4": [1.57, 3.25, 6.86], "La6": [4.09, 2.1, 0.14], "La7": [7.59, 1.63, 11.45], "La8": [10.84, 0.96, 5.51], "La10": [8.09, 8.88, 8.59], "La11": [1.41, 0.11, 9.61], "La12": [5.9, 8.83, 4.84], "La14": [9.37, 5.95, 7.44], "La15": [12.47, 7.05, 8.09], "La16": [9.63, 8.97, 5.39], "La17": [0.43, 4.01, 10.66], "La19": [6.84, 2.73, 7.42], "La20": [7.7, 5.48, 4.63], "La21": [7.85, 12.24, 5.0], "La22": [10.02, 7.35, 11.36], "La24": [5.4, -0.83, 9.16], "La25": [11.85, 10.38, 10.68], "La26": [5.25, 6.42, 1.98], "La29": [4.06, 4.44, 10.39], "La32": [3.67, 8.97, 8.24], "La33": [8.35, 10.92, 11.53], "La35": [10.47, 11.7, 1.91], "La36": [8.25, 9.01, 2.06], "La37": [10.21, 2.68, 8.56], "La38": [-0.47, 4.52, 4.03], "La39": [3.62, -0.02, 6.05], "La42": [5.72, 6.19, 7.58], "O44": [2.51, 9.31, 10.22], "O45": [12.23, 3.62, 2.13], "O49": [8.08, 11.32, 1.56], "O50": [3.07, 2.16, 5.37], "O51": [7.04, 7.36, 3.27], "O52": [9.21, 4.24, 3.33], "O53": [10.28, 8.08, 7.59], "O54": [2.43, 3.65, -0.72], "O55": [0.4, 11.13, 8.39], "O56": [11.93, 2.97, 5.2], "O57": [3.98, 5.83, 12.39], "O58": [7.82, 10.01, 4.25], "O59": [8.63, 3.98, 6.68], "O60": [11.5, 2.16, 10.59], "O61": [3.51, 11.29, 7.3], "O63": [5.75, 4.23, 8.82], "O66": [4.32, 6.93, 9.58], "O67": [10.57, 9.9, 0.25], "O69": [4.44, 7.7, 6.34], "O70": [7.43, 7.47, 6.39], "O71": [12.72, 14.34, 7.13], "O72": [5.22, 10.25, 0.29], "O76": [7.36, -0.32, 10.25], "O78": [6.24, 1.05, 0.89], "O79": [5.69, 2.92, 11.48], "O80": [8.99, 1.05, 7.13], "O82": [12.05, 7.79, 10.26], "O84": [7.68, 6.56, 9.11], "O85": [1.79, 8.3, 6.92], "O86": [6.91, 6.64, 0.11], "O88": [8.97, 0.58, 4.19], "O89": [9.82, -0.56, 12.75], "O90": [9.83, 6.54, 5.14], "O92": [5.89, 4.46, 5.9], "O95": [8.13, 2.77, 9.49], "O96": [4.24, 8.24, 3.28], "O97": [8.07, 10.66, 7.04], "O99": [5.06, 11.1, 4.03], "O100": [1.9, 9.46, 0.81], "O101": [10.24, 9.54, 3.15], "O102": [9.74, 10.22, 9.7], "O103": [11.19, 4.76, 8.41], "O104": [2.08, 4.66, 9.07], "Ca106": [7.51, 4.77, 10.4]}}, {"charge": "+1", "unpaired_electrons": 1, "carriers": "some trapped elsewhere in the film", "lowest_of_the_charges_tried_at_fermi_levels": "above 3.53 eV and below 4.16 eV", "correction_included_in_hse06_ev": 0.26, "bonds_of_the_added_Ca": "O at 2.22, O at 2.30, O at 2.36, O at 2.40, O at 2.43 Å", "atoms_with_most_spin": [{"atom": "La4", "spin": 0.21, "from_the_added_atom_angstrom": 6.8, "bonds": "O at 2.28, O at 2.30, O at 2.36, O at 2.46, O at 2.75 Å"}, {"atom": "La11", "spin": 0.15, "from_the_added_atom_angstrom": 7.0, "bonds": "O at 2.32, O at 2.38, O at 2.43, O at 2.54, O at 2.66, O at 2.81 Å"}, {"atom": "La29", "spin": 0.11, "from_the_added_atom_angstrom": 3.5, "bonds": "O at 2.32, O at 2.40, O at 2.41, O at 2.44, O at 2.46, O at 2.76 Å"}], "unpaired_electrons_tried_in_either_method": [1], "starts": {"HSE06": 3, "r²SCAN": 19}, "largest_force_ev_per_angstrom": 0.015, "relaxed_positions_of_atoms_that_moved_over_0.15_angstrom": {"La2": [9.86, 11.88, 7.96], "La4": [1.55, 3.13, 6.78], "La6": [4.08, 2.05, 0.14], "La7": [7.6, 1.62, 11.47], "La8": [10.85, 0.92, 5.53], "La10": [8.11, 8.91, 8.58], "La11": [1.44, 0.13, 9.6], "La12": [5.93, 8.82, 4.84], "La14": [9.48, 5.97, 7.44], "La15": [12.52, 7.06, 8.14], "La16": [9.69, 9.0, 5.4], "La17": [0.43, 4.03, 10.74], "La19": [6.84, 2.7, 7.44], "La20": [7.73, 5.48, 4.65], "La21": [7.88, 12.22, 4.97], "La22": [9.97, 7.37, 11.37], "La24": [5.34, -0.75, 9.2], "La25": [11.85, 10.36, 10.64], "La26": [5.28, 6.41, 1.98], "La27": [1.26, 10.36, 6.06], "La29": [4.12, 4.36, 10.39], "La32": [3.74, 8.95, 8.23], "La33": [8.35, 10.93, 11.53], "La34": [2.59, 6.97, 4.75], "La35": [10.49, 11.71, 1.89], "La36": [8.29, 9.03, 2.07], "La37": [10.22, 2.69, 8.57], "La38": [-0.45, 4.51, 4.0], "La39": [3.67, 0.0, 6.07], "La42": [5.81, 6.19, 7.59], "O43": [1.36, 5.28, 6.04], "O44": [2.53, 9.24, 10.19], "O45": [12.23, 3.65, 2.11], "O47": [8.0, 8.66, 11.19], "O49": [8.07, 11.33, 1.57], "O51": [7.07, 7.33, 3.26], "O52": [9.22, 4.23, 3.34], "O53": [10.32, 8.11, 7.57], "O54": [2.43, 3.65, -0.68], "O55": [0.43, 11.1, 8.37], "O56": [11.96, 2.96, 5.15], "O57": [4.01, 5.8, 12.37], "O58": [7.85, 9.98, 4.24], "O59": [8.63, 4.02, 6.74], "O60": [11.52, 2.14, 10.55], "O61": [3.52, 11.25, 7.27], "O63": [5.86, 4.27, 8.86], "O66": [4.51, 6.96, 9.55], "O67": [10.45, 9.95, 0.24], "O69": [4.5, 7.67, 6.34], "O70": [7.48, 7.46, 6.38], "O71": [12.55, 14.24, 7.02], "O72": [5.2, 10.24, 0.32], "O73": [5.89, 9.65, 9.06], "O76": [7.34, -0.32, 10.24], "O78": [6.25, 1.04, 0.9], "O79": [5.69, 2.87, 11.51], "O80": [8.97, 1.07, 7.1], "O82": [11.94, 7.91, 10.28], "O83": [5.8, 0.41, 7.16], "O84": [7.84, 6.57, 9.11], "O85": [1.84, 8.29, 6.92], "O86": [6.96, 6.64, 0.1], "O88": [8.98, 0.59, 4.15], "O89": [9.78, -0.49, 12.76], "O90": [9.87, 6.52, 5.14], "O91": [10.82, 11.27, 5.78], "O95": [8.14, 2.73, 9.51], "O96": [4.27, 8.22, 3.29], "O97": [8.26, 10.59, 6.95], "O99": [5.09, 11.09, 4.03], "O100": [1.87, 9.45, 0.81], "O101": [10.29, 9.57, 3.14], "O102": [9.74, 10.27, 9.68], "O103": [11.34, 4.73, 8.44], "O104": [2.04, 5.25, 9.58], "Ca106": [7.58, 4.77, 10.39]}}, {"charge": "0", "unpaired_electrons": 0, "carriers": "some trapped elsewhere in the film", "lowest_of_the_charges_tried_at_fermi_levels": "above 4.16 eV", "bonds_of_the_added_Ca": "O at 2.23, O at 2.31, O at 2.31, O at 2.40, O at 2.45 Å", "trapped_pairs": [{"what": "a pair of electrons", "mainly_on": [{"atom": "La4", "share": 0.17, "from_the_added_atom_angstrom": 6.8, "bonds": "O at 2.29, O at 2.33, O at 2.37, O at 2.48, O at 2.78 Å"}, {"atom": "La29", "share": 0.12, "from_the_added_atom_angstrom": 3.5, "bonds": "O at 2.30, O at 2.42, O at 2.43, O at 2.44, O at 2.57, O at 2.84 Å"}, {"atom": "La11", "share": 0.12, "from_the_added_atom_angstrom": 7.0, "bonds": "O at 2.35, O at 2.40, O at 2.42, O at 2.55, O at 2.69, O at 2.83 Å"}]}], "other_minima": [{"uncorrected_energy_over_this_in_hse06_ev": 0.0, "unpaired_electrons": 2}, {"uncorrected_energy_over_this_in_hse06_ev": 0.13, "unpaired_electrons": 0}], "unpaired_electrons_tried_in_either_method": [0, 2], "starts": {"HSE06": 3, "r²SCAN": 20}, "largest_force_ev_per_angstrom": 0.004, "relaxed_positions_of_atoms_that_moved_over_0.15_angstrom": {"La2": [9.87, 11.9, 7.93], "La4": [1.57, 3.11, 6.78], "La6": [4.08, 2.07, 0.12], "La7": [7.61, 1.63, 11.46], "La8": [10.86, 0.92, 5.51], "La10": [8.09, 8.94, 8.57], "La11": [1.43, 0.17, 9.59], "La12": [5.93, 8.83, 4.83], "La14": [9.47, 6.0, 7.45], "La15": [12.53, 7.07, 8.14], "La16": [9.71, 9.02, 5.39], "La17": [0.43, 4.03, 10.73], "La19": [6.8, 2.7, 7.46], "La20": [7.73, 5.48, 4.65], "La21": [7.89, 12.21, 4.94], "La22": [9.94, 7.38, 11.36], "La24": [5.29, -0.67, 9.2], "La25": [11.85, 10.36, 10.6], "La26": [5.28, 6.42, 1.97], "La27": [1.28, 10.38, 6.07], "La29": [4.11, 4.29, 10.31], "La32": [3.75, 8.97, 8.23], "La33": [8.33, 10.95, 11.52], "La34": [2.6, 6.98, 4.76], "La35": [10.48, 11.72, 1.86], "La36": [8.29, 9.03, 2.07], "La37": [10.2, 2.72, 8.53], "La38": [-0.44, 4.5, 4.01], "La39": [3.68, 0.04, 6.08], "La42": [5.82, 6.21, 7.59], "O43": [1.39, 5.28, 6.05], "O44": [2.51, 9.23, 10.18], "O45": [12.22, 3.66, 2.11], "O47": [7.97, 8.69, 11.18], "O49": [8.05, 11.33, 1.57], "O51": [7.07, 7.33, 3.26], "O52": [9.23, 4.24, 3.34], "O53": [10.34, 8.13, 7.56], "O54": [2.42, 3.66, -0.64], "O55": [0.42, 11.09, 8.35], "O56": [11.95, 2.95, 5.13], "O57": [4.03, 5.82, 12.36], "O58": [7.86, 9.96, 4.23], "O59": [8.63, 4.03, 6.77], "O60": [11.51, 2.16, 10.54], "O61": [3.5, 11.25, 7.25], "O63": [5.91, 4.32, 8.88], "O66": [4.52, 6.99, 9.53], "O67": [10.42, 9.99, 0.2], "O69": [4.5, 7.68, 6.33], "O70": [7.49, 7.46, 6.39], "O71": [12.5, 14.23, 7.0], "O72": [5.17, 10.23, 0.32], "O73": [5.88, 9.69, 9.0], "O78": [6.25, 1.05, 0.89], "O79": [5.71, 2.92, 11.54], "O80": [8.95, 1.08, 7.07], "O81": [3.71, -0.33, 10.92], "O82": [11.91, 7.92, 10.28], "O83": [5.84, 0.36, 7.11], "O84": [7.86, 6.6, 9.13], "O85": [1.85, 8.29, 6.92], "O86": [6.98, 6.69, 0.12], "O88": [8.99, 0.6, 4.12], "O89": [9.73, -0.43, 12.77], "O90": [9.88, 6.52, 5.14], "O91": [10.84, 11.29, 5.76], "O95": [8.14, 2.73, 9.51], "O96": [4.28, 8.23, 3.29], "O97": [8.33, 10.57, 6.91], "O99": [5.1, 11.1, 4.02], "O100": [1.84, 9.46, 0.83], "O101": [10.29, 9.6, 3.12], "O102": [9.72, 10.3, 9.66], "O103": [11.34, 4.76, 8.44], "O104": [2.03, 5.31, 9.62], "O105": [2.06, 11.94, 4.38], "Ca106": [7.58, 4.78, 10.41]}}], "notes_on_the_results": {"caution": ["This cell began to crystallise in the search, at one charge or more, by the strength of its Bragg reflections. So its levels and bonds needn't be an amorphous film's, and its searched states are given no formation energy."]}}